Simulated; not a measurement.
{"formula": "Ca5Cu3", "space_group": "P4/mmm", "property": "optical response and colour of a metal", "method": {"name": "r²SCAN", "program": "dft", "known_error": "In our tests on 21 metals, its reflectance near 633 nm missed the measured one by 4 percentage points in the median, but by 19 to 28 in copper, TiN and AuAl₂, and in an earlier test by 38 in VN."}, "notes": ["The spectrum is that of independent particles, without local fields or spin–orbit coupling. The free electrons' damping isn't calculated, but taken as 0.1 eV. The transitions between bands are smeared by 0.1 eV, and their lifetimes, which would smooth peaks and dips, are left out.", "A reflectance is a flat surface's at normal incidence, and the colour is that of its mirror reflection in daylight. They and ε are means over polarisations. The film is free-standing and has that mean ε, and the sunlight is AM1.5G. The sphere is far smaller than the wavelength, and a value for a range is a mean over photon energy.", "r²SCAN puts the filled d bands of Cu too high, so any transitions from them begin too low, in a true metal by some tenths of an eV. Local fields would change ε most for light polarised perpendicular to its layers.", "The lowest plasmon is taken as the first energy at which ε₁ rises through zero with an ε₂ under 2, or under 5 if that zero is sharp. The strongest peak of energy loss can lie far higher. Over 8 eV ε₁ often grazes zero, so the plasmon can be many eV wide, and another zero could have counted. Its energy hasn't been tested against measurement."], "values": {"unscreened_plasma_energy_of_free_electrons_eV": 4.66, "polarisation_of_plasmon_and_onset": "none, as they are those of the mean ε", "lowest_plasmon_eV": 10.16, "interband_onset_eV": null, "reflectance_percent": {"450 nm": 46, "550 nm": 71, "633 nm": 76, "650 nm": 76}, "permittivity_at_633_nm": {"ε1": -10, "ε2": 6.0}, "interband_ε2": {"0.5 eV": 38, "0.75 eV": 20, "1 eV": 16, "1.25 eV": 13, "1.5 eV": 10, "2 eV": 5.3, "3 eV": 3.8, "5 eV": 3.6}, "plasmonic_quality_−ε1/ε2_at_633_nm": 1.7, "colour_CIELAB": {"L*": 87, "a*": -1, "b*": 21, "C*": 21}, "sunlight_absorbed_by_an_opaque_piece_percent": 30, "daylight_through_a_10_nm_film_percent": 58, "width_of_hyperbolic_range_eV": 0.0, "absorption_of_a_small_sphere_in_water_um2_per_um3": {"400 to 700 nm": 51, "700 to 1350 nm": 6.1}, "mean_interband_ε2_from_800_to_2500_nm": 17}, "structure": {"cell": {"a": 3.589, "c": 16.644}, "sites": [["Ca", "1a", 0, 0, 0], ["Ca", "2g", 0, 0, 0.2077], ["Ca", "2h", 0.5, 0.5, 0.397], ["Cu", "1b", 0, 0, 0.5], ["Cu", "2h", 0.5, 0.5, 0.1051]], "relaxed_in": "r²SCAN", "starting_structure": "a calculated one from the Alexandria database"}, "ground_state": {"method": "r²SCAN", "program": "dft", "energy_above_hull_meV_per_atom": 88, "magnetic_order": "none"}, "notes_on_the_results": {"notes": ["The free electrons' plasma energy is 4.66 eV (4.6 across c and 4.7 along c). The mean ε₁ first rises through zero at 4.16 eV, but with an ε₂ of 3.1 that is too damped to count as a plasmon. With such a loss a zero counts only if its width is under a fifth of its energy, and this one's width is 2.23 eV. The lowest zero that is sharp, or has little loss, is the plasmon at 10.16 eV.", "Up to 8 eV, the mean ε₂ of the transitions between bands has local peaks of 4.2 at 4.7 eV and 3.7 at 6.0 eV. It is already over 1 at 0.3 eV, the lowest energy that is looked at, so no onset is given. A clear window, in which it stays under 1 just above the plasmon, is looked for only where the plasmon lies under 5 eV.", "At 633 nm, depending on the polarisation, it reflects 73% across c and 82% along c, a contrast of 8 points by the unrounded values.", "Between 0.5 and 5 eV, a small sphere of it in water absorbs with its most prominent peak at 2.39 eV, where its cross-section for each volume is 78 μm² per μm³ and ε is −3.3 + 1.9i for the polarisation that absorbs most. The sphere's plasmon needs ε₁ near −3.5 and a small ε₂.", "From 4.11 eV to 4.21 eV, ε₁ is negative for one polarisation and positive for another. But to count as hyperbolic it has to be larger in size than ε₂ in both, and no such range is 0.05 eV wide. Within that stretch it comes nearest at 4.14 eV, where ε is −0.16 + 3.1i across c and 0.15 + 3.0i along c.", "The remaining notes are on the crystal's structure and ground state.", "Another structure of this formula, one built by analogy in space group I4/mcm, lies 56 meV per atom below the crystal."]}, "run_times": {"this_property": ["r²SCAN single point with independent-particle optics (8 atoms, 288 k-points, 140 bands, k·p interpolation between the k-points): 2.7 min on 4 vCPUs (Intel Xeon)."]}}